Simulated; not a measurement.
{"formula": "HgI3", "space_group": "C2", "property": "refractive index and optical absorption", "method": {"name": "r²SCAN with spin–orbit coupling, by independent particles, with the shift that would give HSE06's gap without the coupling, and without excitons, local fields or phonons", "program": "dft", "known_error": "In our tests it missed 15 measured gaps of compounds of Tl, Pb or Bi by 0.4 eV on average, mostly too low, and eight refractive indices were 4% too high."}, "notes": ["Each transition is smeared by 0.1 eV, which limits how well an onset is placed.", "Local fields, which are strong in a molecule or a molecular ion, would lower the index most along its bonds, and can halve the birefringence.", "The onsets share the error of HSE06's gap. In our tests on 150 semiconductors to which it gave 1 to 4 eV, HSE06 missed the measured gap by 0.3 eV on average, and was up to about 1 eV too narrow in ionic ones.", "The remaining notes are on the crystal's structure and ground state.", "The gap of a halide in r²SCAN+rVV10 is typically 25 to 35% too narrow, by our tests.", "With spin–orbit coupling a gap in r²SCAN+rVV10 is usually too narrow, so it needn't be nearer the real one than the gap without."], "caution": "The crystal's structure or ground state is in some doubt; see the notes after the results.", "values": {"refractive_index_at_long_wavelengths": 2.52, "electronic_permittivity": 6.36, "refractive_index_at_589_nm": 3.02, "refractive_index_at_589_nm_by_polarisation": {"at 6° from c": 2.4, "along b": 2.58, "nearly perpendicular to the bc plane": 3.87}, "birefringence_at_long_wavelengths": 0.825, "birefringence_at_589_nm": 1.47, "abbe_number": null, "onset_of_direct_absorption_at_1_per_μm_eV": 2.25, "onset_above_band_gap_eV": 0.07, "onset_of_direct_absorption_at_10_per_μm_eV": 2.48, "direct_absorption_at_589_nm_per_μm": 0, "efficiency_of_an_ideal_solar_cell_0.5_μm_thick_by_direct_absorption_percent": 16.7}, "structure": {"cell": {"a": 12.487, "b": 6.898, "c": 8.508, "beta": 118.06}, "sites": [["Hg", "4c", 0.1863, 0, 0.0804], ["I", "2a", 0, 0.7259, 0], ["I", "2b", 0, 0.7549, 0.5], ["I", "4c", 0.1089, 0.2548, 0.788], ["I", "4c", 0.2364, 0.2625, 0.3658]], "relaxed_in": "r²SCAN+rVV10", "starting_structure": "a calculated one from the Open Quantum Materials Database"}, "ground_state": {"method": "r²SCAN+rVV10", "program": "dft", "energy_above_hull_meV_per_atom": 8, "magnetic_order": "none"}, "notes_on_the_results": {"notes": ["Every transition is moved up by 0.54 eV, which without the coupling would make the least direct gap 2.49 eV, as in HSE06. The coupling narrows r²SCAN's least direct gap by 0.26 eV, to 1.69 eV, which the shift makes 2.23 eV. It narrows r²SCAN's band gap by 0.22 eV, and the same change turns the 2.40 eV in HSE06 into 2.18 eV.", "Some polarisation reaches 1 per μm at 2.23 eV, and at 2.38 eV all of them do, a spread of 0.15 eV. The first polarisation lies at 5° from a and the last nearly perpendicular to the ab plane, 85° apart.", "Up to 9 eV, the mean ε₂, smoothed by 0.1 eV, has a peak of 9.3 at 3.1 eV.", "The mean index rises by 0.7647 from 656 to 486 nm, for an Abbe number of 2.7, which doesn't count, since the crystal absorbs at or near those wavelengths.", "Sunlight (AM1.5G) offers 11.0 mA/cm² above the band gap of 2.18 eV, of which a film 500 nm thick on a mirror, with no reflection at its front, absorbs 9.7. With only the radiative loss of a perfect absorber with that gap, a film's efficiency would be 16.7%.", "Without the coupling, by the same functional and shift, absorption would reach 1 per μm at 2.49 eV, which is 0.09 eV above its band gap of 2.40 eV; the spread between polarisations would be 0.16 eV; the index at 589 nm would be 2.90; a film's efficiency would be 12.0%.", "The remaining notes are on the crystal's structure and ground state.", "Learned potentials relaxed some other structures of this formula and put them higher, and DFT didn't calculate them, so one may still be lower."]}, "run_times": {"this_property": ["r²SCAN single point, 2 runs (8 atoms): 13 s (30 k-points) and 36 s (120 k-points) on 4 vCPUs (Intel Xeon).", "r²SCAN single point with band energies, 2 runs (8 atoms, 30 k-points): 29 s (bands at 40 k-points) and 45 s (bands at 76 k-points) on 4 vCPUs (Intel Xeon).", "HSE06 single point with band energies (8 atoms, 30 k-points, bands at 8 k-points): 43 s on 16 vCPUs (Intel Xeon).", "r²SCAN+SOC single point with band energies (8 atoms, 30 k-points, with a search for the band edges over many further k-points): 21 s on 16 vCPUs (AMD EPYC).", "r²SCAN+SOC single point with independent-particle optics (8 atoms, 36 k-points, 972-point k-mesh for the optics, 252 bands): 4.7 min on 16 vCPUs (AMD EPYC).", "r²SCAN single point with independent-particle optics (8 atoms, 36 k-points, 972-point k-mesh for the optics, 126 bands): 2.1 min on 16 vCPUs (Intel Xeon).", "r²SCAN single point with independent-particle optics (8 atoms, 60 k-points, 126 bands, k·p interpolation between the k-points): 1.7 min on 4 vCPUs (Intel Xeon).", "Together these used 2.4 vCPU-hours."]}}